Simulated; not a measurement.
{"formula": "Ca8Mg2Ag", "space_group": "C2/m", "property": "optical response and colour of a metal", "method": {"name": "r²SCAN", "program": "dft", "known_error": "In our tests on 21 metals, its reflectance near 633 nm missed the measured one by 4 percentage points in the median, but by 19 to 28 in copper, TiN and AuAl₂, and in an earlier test by 38 in VN."}, "notes": ["The spectrum is that of independent particles, without local fields or spin–orbit coupling. The free electrons' damping isn't calculated, but taken as 0.1 eV. The transitions between bands are smeared by 0.1 eV, and their lifetimes, which would smooth peaks and dips, are left out.", "A reflectance is a flat surface's at normal incidence, and the colour is that of its mirror reflection in daylight. They and ε are means over polarisations. The film is free-standing and has that mean ε, and the sunlight is AM1.5G. The sphere is far smaller than the wavelength, and a value for a range is a mean over photon energy.", "The lowest plasmon is taken as the first energy at which ε₁ rises through zero with an ε₂ under 2, or under 5 if that zero is sharp. The strongest peak of energy loss can lie far higher. Over 8 eV ε₁ often grazes zero, so the plasmon can be many eV wide, and another zero could have counted. Its energy hasn't been tested against measurement."], "structure": {"cell": {"a": 19.272, "b": 5.72, "c": 7.444, "beta": 108.08}, "sites": [["Ca", "4i", 0.0952, 0, 0.4321], ["Ca", "4i", 0.1509, 0, 0.9562], ["Ca", "4i", 0.2965, 0, 0.7144], ["Ca", "4i", 0.4821, 0, 0.2206], ["Mg", "4i", 0.3178, 0, 0.2848], ["Ag", "2a", 0, 0, 0]], "relaxed_in": "r²SCAN", "starting_structure": "a calculated one from the Alexandria database"}, "values": {"unscreened_plasma_energy_of_free_electrons_eV": 3.28, "least_unscreened_plasma_energy_over_polarisations_eV": 3.18, "polarisation_of_plasmon_and_onset": "none, as they are those of the mean ε", "lowest_plasmon_eV": 9.23, "interband_onset_eV": null, "reflectance_percent": {"450 nm": 56, "550 nm": 68, "633 nm": 74, "650 nm": 74}, "permittivity_at_633_nm": {"ε1": -8.6, "ε2": 5.3}, "interband_ε2": {"0.5 eV": 77, "0.75 eV": 34, "1 eV": 20, "1.25 eV": 13, "1.5 eV": 7.7, "2 eV": 4.8, "3 eV": 2.9, "5 eV": 2.9}, "plasmonic_quality_−ε1/ε2_at_633_nm": 1.6, "colour_CIELAB": {"L*": 86, "a*": 1, "b*": 11, "C*": 11}, "sunlight_absorbed_by_an_opaque_piece_percent": 27, "daylight_through_a_10_nm_film_percent": 59, "width_of_hyperbolic_range_eV": 0.0, "absorption_of_a_small_sphere_in_water_um2_per_um3": {"400 to 700 nm": 62, "700 to 1350 nm": 5.4}, "mean_interband_ε2_from_800_to_2500_nm": 26}, "ground_state": {"method": "r²SCAN", "program": "dft", "energy_above_hull_meV_per_atom": 50, "magnetic_order": "none"}, "notes_on_the_results": {"notes": ["The free electrons' plasma energy is 3.28 eV (3.4 at 25° from c, 3.3 at 43° from a and 3.2 along b). The mean ε₁ first rises through zero at 4.67 eV, but with an ε₂ of 2.1 that is too damped to count as a plasmon. With such a loss a zero counts only if its width is under a fifth of its energy, and this one's width is 1.82 eV. The lowest zero that is sharp, or has little loss, is the plasmon at 9.23 eV.", "Up to 8 eV, the mean ε₂ of the transitions between bands has a local peak of 3.8 at 5.4 eV. It is already over 1 at 0.3 eV, the lowest energy that is looked at, so no onset is given. A clear window, in which it stays under 1 just above the plasmon, is looked for only where the plasmon lies under 5 eV.", "At 633 nm, depending on the polarisation, the reflectance runs from 70 to 76%, a contrast of 6 points.", "Between 0.5 and 5 eV, a small sphere of it in water absorbs with its most prominent peak at 3.04 eV, where its cross-section for each volume is 104 μm² per μm³ and ε is −2.6 + 2.6i for the polarisation that absorbs most. The sphere's plasmon needs ε₁ near −3.5 and a small ε₂.", "From 5.21 eV to 5.38 eV, ε₁ is negative for one polarisation and positive for another, and that is the widest of several such stretches. But to count as hyperbolic it has to be larger in size than ε₂ in both, and no such range is 0.05 eV wide. Within that stretch it comes nearest at 5.29 eV, where ε is −0.34 + 3.6i at 12° from c and 0.34 + 3.4i at 30° from a."]}, "run_times": {"this_property": ["r²SCAN single point with independent-particle optics (11 atoms, 200 k-points, 100-point k-mesh for the optics, 204 bands, k·p interpolation between the k-points): 54 s on 16 vCPUs (AMD EPYC)."]}}